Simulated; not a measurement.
{"formula": "CsK(H6TeO6)(SO4)", "space_group": "P2_1/c", "property": "relaxed structure and formation energy", "method": {"name": "r²SCAN", "program": "dft", "known_error": "On oxides and halides in our tests, it missed measured formation enthalpies by 0.07 eV per atom and volumes by 1% on average. Its competing phases and elements may have used any of our builds. Put on one zero, their energies agreed within 0.13 meV per atom in nine of ten, but about one magnetic run in fifty ended in another state."}, "notes": ["The values with spin–orbit coupling rest on a further run, with no atom moved. All the others leave it out.", "The hull is built from a list of measured and predicted phases of these elements, in the same method. Most of those were relaxed by a learned potential and then loosely by DFT, which in a few left the potential's cell as it was.", "The formation energy leaves out zero-point energy, which matters with so much hydrogen.", "A label such as H1 counts that element's sites, in the structure's order.", "The gap in r²SCAN is typically 20 to 30% too narrow, by our tests."], "values": {"formation_energy_eV_per_atom": -1.398, "energy_above_hull_meV_per_atom": 0, "cohesive_energy_eV_per_atom": 3.86, "band_gap_eV": 4.35, "gap_is_direct": true, "least_direct_gap_eV": 4.35, "density_g_per_cm3": 3.28, "volume_Å3_per_atom": 12.61, "magnetic_order": "none", "formation_energy_with_spin_orbit_eV_per_atom": -1.394, "band_gap_with_spin_orbit_eV": 4.35, "least_direct_gap_with_spin_orbit_eV": 4.35, "dimensions_of_bonding": 3, "is_polar": false, "nearest_neighbours_Å": {"H–O": 0.99, "S–O": 1.48, "Te–O": 1.92, "K–O": 2.69, "Cs–O": 3.05}, "neighbours": {"Cs": "10 O at 3.05 to 3.55 Å [2 more O at 3.95 to 4.02 Å]", "K": "9 O at 2.69 to 3.40 Å [1 more O at 3.72 Å]", "H1, H2, H3, H4 and H5": "1 O at 0.99 Å, facing 1 O at 1.71 to 1.75 Å (O–H···O 159 to 176°)", "H6": "1 O at 0.99 Å, facing 1 O at 1.75 Å (O–H···O 166°)", "Te": "6 O (2 at 1.92 and 4 at 1.93 Å) [TeO₆ octahedron, angles 87 to 94°]", "S": "4 O (2 at 1.48 and 2 at 1.49 Å)", "O1": "1 S at 1.48 Å and 3 Cs (1 at 3.29, 1 at 3.34 and 1 at 3.55 Å)", "O2 and O3": "1 H at 0.99 Å, 1 Te at 1.92 to 1.93 Å and 2 Cs at 3.16 to 3.53 Å", "O4": "1 S at 1.49 Å and 1 Cs at 3.30 Å", "O5": "1 H at 0.99 Å, 1 Te at 1.93 Å, 1 Cs at 3.05 Å and 1 K at 3.40 Å", "O6": "1 S at 1.48 Å, 1 K at 2.69 Å and 1 Cs at 3.18 Å", "O7": "1 S at 1.49 Å and 1 K at 3.01 Å", "O8 and O10": "1 H at 0.99 Å, 1 Te at 1.92 to 1.93 Å and 2 K (1 at 2.74 to 2.81 and 1 at 3.27 to 3.36 Å)", "O9": "1 H at 0.99 Å, 1 Te at 1.93 Å and 2 K at 2.79 and 2.84 Å"}, "shortest_distances_of_other_pairs_Å": {"Cs–S": 3.85}, "lowest_mixture_of_other_formulas": [{"formula": "K2(H6TeO6)(SO4)", "space_group": "P-1", "share_of_atoms": 0.5, "formation_energy_eV_per_atom": -1.393, "structure_is_from": "the Materials Project"}, {"formula": "H6TeO6", "space_group": "P2_1/c", "share_of_atoms": 0.325, "formation_energy_eV_per_atom": -1.032, "structure_is_from": "the Materials Project"}, {"formula": "Cs2SO4", "space_group": "Pnma", "share_of_atoms": 0.175, "formation_energy_eV_per_atom": -2.043, "structure_is_from": "the Materials Project"}], "energy_above_that_mixture_meV_per_atom": -8}, "structure": {"cell": {"a": 12.594, "b": 6.574, "c": 15.12, "beta": 126.33}, "sites": [["Cs", "4e", 0.002, 0.2215, 0.1361], ["K", "4e", 0.4673, 0.2081, 0.3489], ["H", "4e", 0.0512, 0.2362, 0.4305], ["H", "4e", 0.2509, 0.5155, 0.8824], ["H", "4e", 0.2541, 0.036, 0.8677], ["H", "4e", 0.2942, 0.5631, 0.6078], ["H", "4e", 0.3115, 0.5186, 0.1416], ["H", "4e", 0.476, 0.7007, 0.4119], ["Te", "4e", 0.2891, 0.2421, 0.5167], ["S", "4e", 0.2238, 0.7474, 0.2292], ["O", "4e", 0.091, 0.7005, 0.1982], ["O", "4e", 0.1296, 0.2422, 0.007], ["O", "4e", 0.1963, 0.115, 0.8789], ["O", "4e", 0.2243, 0.7335, 0.1311], ["O", "4e", 0.2371, 0.5144, 0.9404], ["O", "4e", 0.2632, 0.5445, 0.7753], ["O", "4e", 0.3202, 0.5971, 0.3129], ["O", "4e", 0.358, 0.0131, 0.1028], ["O", "4e", 0.3709, 0.0925, 0.6519], ["O", "4e", 0.4469, 0.2304, 0.5238]], "relaxed_in": "r²SCAN", "before_relaxation": {"source": "a calculated one from the Materials Project", "space_group": "Pc", "cell": {"a": 12.715, "b": 6.709, "c": 15.334, "beta": 126.04}, "sites": [["Cs", "2a", 0, 0.0206, 0], ["Cs", "2a", 0.0048, 0.4767, 0.2746], ["K", "2a", 0.4645, 0.4628, 0.4843], ["K", "2a", 0.5363, 0.0407, 0.7944], ["H", "2a", 0.052, 0.4911, 0.5671], ["H", "2a", 0.2546, 0.2347, 0.5214], ["H", "2a", 0.2577, 0.2842, 0.0063], ["H", "2a", 0.2969, 0.1875, 0.2458], ["H", "2a", 0.3113, 0.2317, 0.7774], ["H", "2a", 0.478, 0.0515, 0.0524], ["H", "2a", 0.5276, 0.4533, 0.2271], ["H", "2a", 0.6903, 0.2716, 0.5006], ["H", "2a", 0.7061, 0.312, 0.0288], ["H", "2a", 0.7469, 0.2255, 0.268], ["H", "2a", 0.7523, 0.2555, 0.7602], ["H", "2a", 0.9502, 0.0157, 0.7058], ["Te", "2a", 0.2909, 0.4933, 0.6541], ["Te", "2a", 0.7129, 0.0045, 0.6227], ["S", "2a", 0.2271, 0.0024, 0.8679], ["S", "2a", 0.7774, 0.498, 0.9096], ["O", "2a", 0.0931, 0.0526, 0.8317], ["O", "2a", 0.1303, 0.4895, 0.1436], ["O", "2a", 0.1995, 0.3658, 0.0164], ["O", "2a", 0.2354, 0.0141, 0.7742], ["O", "2a", 0.2395, 0.2377, 0.5787], ["O", "2a", 0.2625, 0.2031, 0.4138], ["O", "2a", 0.3215, 0.1496, 0.9527], ["O", "2a", 0.3602, 0.2634, 0.2398], ["O", "2a", 0.37, 0.3446, 0.7887], ["O", "2a", 0.4501, 0.4801, 0.6623], ["O", "2a", 0.5559, 0.0118, 0.618], ["O", "2a", 0.63, 0.1623, 0.4902], ["O", "2a", 0.6414, 0.2326, 0.0316], ["O", "2a", 0.6822, 0.3571, 0.3237], ["O", "2a", 0.7425, 0.2906, 0.8661], ["O", "2a", 0.7693, 0.2535, 0.704], ["O", "2a", 0.7705, 0.4862, 0.5039], ["O", "2a", 0.8057, 0.1484, 0.257], ["O", "2a", 0.8716, 0.0068, 0.1299], ["O", "2a", 0.9107, 0.4523, 0.4438]]}}, "notes_on_the_results": {"notes": ["DFT reaches this structure both by itself and after a learned potential has taken the relaxation's first steps. No distortion of lower symmetry was looked for, except any that an order of spins or orbitals brings, so the crystal may be unstable against one.", "The crystal's relaxation began in space group Pc with 80 atoms in the primitive cell, and ended within 0.03 Å of the higher symmetry of space group P2_1/c.", "The formation energy is relative to bcc Cs, bcc K, H₂ molecules, trigonal Te, orthorhombic S₈ and O₂ molecules.", "No other structure of this formula was found to lie lower.", "No moments survive from a start with parallel spins.", "The band gap is direct, at Γ."]}, "run_times": {"relaxation_and_ground_state": ["The learned potential PET-MAD, first guess at the structure, which DFT may not use (80 atoms): 39 s on 4 vCPUs (AMD EPYC).", "r²SCAN single point, 3 runs (80 atoms): from 8 s (9 k-points) to 43 s (12 k-points, spin-polarised) on 16 vCPUs (AMD EPYC), summing to 87 s.", "r²SCAN relaxation, 3 runs (80 atoms): from 26 s (9 k-points, 6 steps) to 47 s (12 k-points, 8 steps) on 16 vCPUs (AMD EPYC), summing to 1.8 min.", "r²SCAN single point with band energies, 2 runs (80 atoms, 12 k-points): 33 s (bands at 14 k-points) and 1.9 min (bands at 48 k-points) on 16 vCPUs (AMD EPYC).", "r²SCAN+SOC single point with band energies (80 atoms, 9 k-points, bands at 12 k-points): 94 s on 16 vCPUs (AMD EPYC).", "Together these used 2.0 vCPU-hours."]}}